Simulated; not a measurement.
{"formula": "Gd(C2O4)Cl·3H2O", "space_group": "P2_1/c", "property": "Mössbauer parameters", "of": {"nucleus": "155Gd"}, "method": {"name": "r²SCAN+rVV10", "program": "dft", "known_error": "In our tests its isomer shifts missed 17 measured ones by 0.02 mm/s on average, of a range of 0.7."}, "notes": ["The parameters are for atoms at rest. Velocities are for the γ ray of 86.5 keV. The coupling is eQVzz, for the ground level's tabulated quadrupole moment Q of +1270 mb (Stone, IAEA, INDC(NDS)-0833, 2021).", "The isomer shift is against a source in SmPd₃, from the density at the nucleus by a straight line that is fitted to the measured shifts of 17 sites. Thirteen of those sites are in closely related silicides, and none is in an oxide. In our tests on three metals, Vzz was 0.4 to 1.6 times the measured one.", "Spin–orbit coupling is left out, which can move the gradients at and beside Gd. In our tests it moved some heavy elements' by next to nothing, and Bi's in Bi₂Se₃ by over half.", "The gradients are those of the magnetic state, whose order, uneven filling of the orbitals or slight distortion can give a site a gradient or an asymmetry that the structure's symmetry forbids.", "Where the asymmetry is near 1, the signs and Vzz's axis say little.", "The remaining notes are on the crystal's structure and ground state.", "The gap in r²SCAN+rVV10 is typically 20 to 30% too narrow, by our tests.", "r²SCAN+rVV10 can choose the wrong magnetic order, or give one to a crystal that really has none."], "caution": "The crystal's structure or ground state is in some doubt; see the notes after the results.", "structure": {"cell": {"a": 5.807, "b": 15.25, "c": 8.805, "beta": 114.96}, "sites": [["Gd", "4e", 0.193, 0.1072, 0.1726], ["H", "4e", 0.0412, 0.6139, 0.7016], ["H", "4e", 0.1141, 0.6307, 0.1141], ["H", "4e", 0.1607, 0.1646, 0.5013], ["H", "4e", 0.1882, 0.179, 0.8398], ["H", "4e", 0.2354, 0.7343, 0.3542], ["H", "4e", 0.2477, 0.7248, 0.5319], ["C", "4e", 0.3907, 0.5314, 0.4514], ["C", "4e", 0.4081, 0.5391, 0.964], ["O", "4e", 0.0595, 0.1332, 0.3976], ["O", "4e", 0.0799, 0.152, 0.8863], ["O", "4e", 0.1315, 0.721, 0.4134], ["O", "4e", 0.1973, 0.5256, 0.4811], ["O", "4e", 0.2416, 0.5306, 0.8159], ["O", "4e", 0.4195, 0.5825, 0.3506], ["O", "4e", 0.4381, 0.6039, 0.0567], ["Cl", "4e", 0.4386, 0.2267, 0.7244]], "relaxed_in": "r²SCAN+rVV10", "starting_structure": "a calculated one from the Materials Project"}, "values": {"sites": {"Gd": {"isomer_shift_mm_per_s": 0.6, "quadrupole_coupling_mm_per_s": 4.85, "Vzz_1e21_V_per_m2": 11.0, "asymmetry": 0.9, "Vzz_axis": "at 87° to its shortest bond (to O)"}}}, "ground_state": {"method": "r²SCAN+rVV10", "program": "dft", "energy_above_hull_meV_per_atom": 17, "magnetic_order": "ferromagnetic", "kind_of_order_is_decided_in_this_method": false}, "notes_on_the_results": {"notes": ["No hyperfine field is given, since in our tests at Eu and Gd its contact part was 3 to 8 times the whole measured field.", "The remaining notes are on the crystal's structure and ground state.", "The magnetic order is undecided, since the lowest states are too close to rank with confidence."]}, "run_times": {"this_property": ["r²SCAN+rVV10 single point with electric field gradients (68 atoms, 60 k-points, spin-polarised): 2.3 min on 16 vCPUs (AMD EPYC)."]}}